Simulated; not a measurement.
{"formula": "Ca2BiIrO6", "space_group": "P2_1/c", "property": "Bader charges", "method": {"name": "r²SCAN, with Bader's analysis of the density", "program": "our DFT code", "known_error": "In our tests on over 100 crystals, our DFT code's and VASP's mean charges of an element differed by 0.01 e in the median, and by about 0.3 e at most, in perchlorates, where our DFT code's match a calculation with all the electrons."}, "notes": ["A Bader charge is not an oxidation state: in a salt it's usually smaller, and in an alloy it also counts how the atoms share the space.", "Our own script averages the atoms' charges, and gives any maximum of the density on a bond between two like atoms of a non-metal or metalloid to those atoms.", "Electrons between the atoms, as in an electride, count as an atom's unless the density has a maximum there.", "The values leave out spin–orbit coupling.", "The remaining notes are on the crystal's structure and ground state.", "Without a U, r²SCAN can turn an insulating oxide or halide with moments into a metal.", "The magnetic orders were compared without spin–orbit coupling, which is strong on Ir, and can change which is lowest.", "r²SCAN can give a metal moments that are too large, or that the real one lacks, and can choose the wrong order."], "structure": {"cell": {"a": 5.566, "b": 5.902, "c": 9.721, "beta": 124.22}, "sites": [["Ca", "4e", 0.2705, 0.0628, 0.7479], ["Bi", "2a", 0, 0, 0], ["Ir", "2d", 0.5, 0, 0.5], ["O", "4e", 0.1507, 0.0585, 0.276], ["O", "4e", 0.2714, 0.6793, 0.0586], ["O", "4e", 0.4042, 0.218, 0.0753]], "relaxed_in": "r²SCAN", "starting_structure": "a calculated one from the Alexandria database"}, "values": {"mean_charges_e": {"Ca": 1.6, "Bi": 1.95, "Ir": 1.98, "O": -1.19}, "mean_basin_volumes_Å3": {"Ca": 11.8, "Bi": 16.9, "Ir": 11.6, "O": 13.3}}, "ground_state": {"method": "r²SCAN", "program": "our DFT code", "energy_above_hull_meV_per_atom": 75, "magnetic_order": "antiferromagnetic"}, "run_times": {"this_property": ["Our DFT code, r²SCAN single point with Bader charges (20 atoms, 350 k-points, spin-polarised): 2.0 min on 16 vCPUs (AMD EPYC)."]}}